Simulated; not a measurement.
{"formula": "Ti4Nb3Sn", "space_group": "P4/mmm", "property": "altermagnetism and spin splitting", "method": {"name": "r²SCAN", "program": "dft", "known_error": "Its classing of a given order agreed with a second analysis for all 137 antiferromagnets in our tests, so it is as sure as the calculated order and structure."}, "notes": ["The values leave out spin–orbit coupling.", "The remaining notes are on the crystal's structure and ground state.", "r²SCAN can give a metal moments that are too large, or that the real one lacks, and can choose the wrong order."], "values": {"is_altermagnet": false, "largest_spin_moment_within_a_sphere_μB": 0.81}, "structure": {"cell": {"a": 4.646, "c": 6.62}, "sites": [["Ti", "4i", 0, 0.5, 0.2386], ["Nb", "1a", 0, 0, 0], ["Nb", "1b", 0, 0, 0.5], ["Nb", "1c", 0.5, 0.5, 0], ["Sn", "1d", 0.5, 0.5, 0.5]], "relaxed_in": "r²SCAN", "starting_structure": "a calculated one from the Alexandria database"}, "ground_state": {"method": "r²SCAN", "program": "dft", "energy_above_hull_meV_per_atom": 49, "magnetic_order": "antiferromagnetic"}, "notes_on_the_results": {"notes": ["In the calculated order, spins are opposed in all of the Ti–Ti pairs at 3.16 Å and in all at 3.28 Å. The real crystal's pattern can be another.", "It isn't an altermagnet, since an inversion takes one spin's atoms to the other's, which makes the two spins' bands the same at every k-point. None of the orders that were searched is one."]}}